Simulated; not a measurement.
{"formula": "CoSnF6·6H2O", "space_group": "P-1", "property": "band gap", "method": {"name": "HSE06, without phonons or spin–orbit coupling, but for the values that name the coupling", "program": "dft", "known_error": "In our tests on 44 magnetic insulators of 3d metals, HSE06 missed the measured gap, mostly an edge of absorption, by 0.7 eV on average, and was usually too wide."}, "notes": ["The least direct gap is taken within one spin.", "Excitations within a partly filled d shell can absorb light far below this gap.", "That is with the moments along c, and is only an estimate, since a magnet's band edges may be other states in the two methods.", "Coordinates of k are in the reciprocal axes of the conventional cell.", "The remaining notes are on the crystal's structure and ground state.", "r²SCAN+U+rVV10 can choose the wrong magnetic order, or give one to a crystal that really has none.", "With a U, an order of the d orbitals can distort a crystal far more than it really does."], "caution": "The crystal's structure or ground state is in some doubt; see the notes after the results.", "values": {"band_gap_eV": 4.16, "gap_type": "between opposite spins", "valence_top_at": "zone-boundary point k = (0.5, 0.5, −0.5)", "conduction_bottom_at": "Γ", "least_direct_gap_eV": 4.23, "least_direct_gap_at": "Γ", "band_gap_with_spin_orbit_eV": 4.16, "sizes_of_the_largest_moments_within_atomic_spheres_μB": {"Co": 2.66}}, "structure": {"cell": {"a": 6.407, "b": 6.476, "c": 6.582, "alpha": 96.93, "beta": 95.45, "gamma": 95.29}, "sites": [["Co", "1a", 0, 0, 0], ["Sn", "1h", 0.5, 0.5, 0.5], ["O", "2i", 0.0537, 0.8994, 0.6993], ["O", "2i", 0.1138, 0.2974, 0.9481], ["O", "2i", 0.3036, 0.9356, 0.1], ["H", "2i", 0.0534, 0.1775, 0.4037], ["H", "2i", 0.1682, 0.3147, 0.8175], ["H", "2i", 0.1854, 0.8383, 0.6835], ["H", "2i", 0.189, 0.4029, 0.0538], ["H", "2i", 0.3134, 0.8139, 0.1723], ["H", "2i", 0.4081, 0.0461, 0.1699], ["F", "2i", 0.2498, 0.3373, 0.5757], ["F", "2i", 0.3275, 0.573, 0.2597], ["F", "2i", 0.4303, 0.7521, 0.6684]], "relaxed_in": "r²SCAN+U+rVV10 (U = 2.3 eV on Co)", "starting_structure": "a calculated one from the Materials Project"}, "ground_state": {"method": "r²SCAN+U+rVV10", "program": "dft", "energy_above_hull_meV_per_atom": 0, "band_gap_eV": 3.25, "band_gap_with_spin_orbit_eV": 3.25, "magnetic_order": "ferromagnetic", "kind_of_order_is_decided_in_this_method": false}, "notes_on_the_results": {"notes": ["The valence top is in the minority spin, and the conduction bottom in the other.", "Spin–orbit coupling doesn't change the gap in r²SCAN+U+rVV10 on this structure, and so is taken not to change HSE06's.", "The remaining notes are on the crystal's structure and ground state.", "The crystal's relaxation began in space group R-3 with 26 atoms in the primitive cell, and didn't keep that symmetry.", "The magnetic order is undecided, since the lowest states are too close to rank with confidence."]}, "run_times": {"this_property": ["HSE06 single point with band energies (26 atoms, 3×3×3 k-mesh, bands at 7 k-points, spin-polarised): 39 s on 16 vCPUs (AMD EPYC)."]}}